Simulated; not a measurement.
{"formula": "Bi2FeO6", "space_group": "P4_2/mnm", "property": "electric field gradients and quadrupole couplings", "method": {"name": "r²SCAN+U (U = 2.5 eV on Fe)", "program": "dft", "known_error": "In our tests on 74 crystals, none a known magnet or with a U, 83 quadrupole couplings lay typically 10% from the measured ones, but small ones can be far off, and in four salts with nearly degenerate d orbitals Fe's Mössbauer splittings were mostly 1.6 to 3 times too large."}, "notes": ["The gradients are for atoms at rest. Vzz is the tensor's principal value of largest size. A coupling is the size of eQVzz/h, for the isotope's tabulated quadrupole moment Q (Stone, IAEA, INDC(NDS)-0833, 2021, and for Bi arXiv:2503.19488). A site's number counts its element's sites in the structure's order. The gradients are calculated with harder PAW data than usual, which can change the gradients at elements other than Bi by about a tenth.", "Spin–orbit coupling is left out, which can move the gradients at and beside Bi. In our tests it moved some heavy elements' by next to nothing, and Bi's in Bi₂Se₃ by over half.", "The gradients are those of the magnetic state, whose order, uneven filling of the orbitals or slight distortion can give a site a gradient or an asymmetry that the structure's symmetry forbids. Where it makes a site's atoms differ, the largest is given. An NQR line leaves out the hyperfine field of that order, which would split it.", "The remaining notes are on the crystal's structure and ground state.", "r²SCAN+U can choose the wrong magnetic order, or give one to a crystal that really has none."], "caution": "Some of these results are doubtful; see the notes after them.", "structure": {"cell": {"a": 4.876, "c": 9.916}, "sites": [["Bi", "4e", 0, 0, 0.3335], ["Fe", "2a", 0, 0, 0], ["O", "4f", 0.2962, 0.2962, 0], ["O", "8j", 0.3122, 0.3122, 0.3415]], "relaxed_in": "r²SCAN+U (U = 2.5 eV on Fe)", "starting_structure": "a guess, made by putting other elements into another crystal's structure, and relaxing or resizing it with learned potentials"}, "values": {"sites": {"Bi": {"Vzz_1e21_V_per_m2": 13.5, "asymmetry": 0.68, "Vzz_axis": "at right angles to c", "isotope": "209Bi", "quadrupole_coupling_size_MHz": 138, "highest_NQR_line_MHz": 22.1}, "Fe": {"Vzz_1e21_V_per_m2": -2.36, "asymmetry": 0.9}, "O1": {"Vzz_1e21_V_per_m2": -12.7, "asymmetry": 0.59, "isotope": "17O", "quadrupole_coupling_size_MHz": 7.84, "highest_NQR_line_MHz": 2.22}, "O2": {"Vzz_1e21_V_per_m2": -11.1, "asymmetry": 0.61, "isotope": "17O", "quadrupole_coupling_size_MHz": 6.88, "highest_NQR_line_MHz": 1.94}}}, "ground_state": {"method": "r²SCAN+U", "program": "dft", "energy_above_hull_meV_per_atom": 65, "magnetic_order": "ferromagnetic"}, "notes_on_the_results": {"notes": ["By Löwdin's projections, Bi's p orbital along the axis of Vzz holds 0.53 electrons, and the two across it 0.55 each on average. These counts move charge from anions to cations, so they compare only between sites with like neighbours, and to about 0.03 electron. In our tests an imbalance of under 0.2 electron followed the gradient poorly.", "At Fe, O1 and O2, a coarser mesh of k-points may change the gradient by up to a quarter, or by 0.04 × 10²¹ V/m² where it is small.", "Where the asymmetry is near 1, Vzz's sign and axis say little.", "The remaining notes are on the crystal's structure and ground state.", "The electrons with a U may settle in several states, and this is the lowest that a search found in this cell.", "The crystal comes out as a metal with its U, which suits insulators: a U favours moments, and an order of charges or orbitals that would open a gap can be missed."]}, "run_times": {"this_property": ["r²SCAN+U single point with electric field gradients, 2 runs (18 atoms, spin-polarised, 800 eV cutoff): 50 s (384 k-points) and 79 s (810 k-points) on 16 vCPUs (AMD EPYC).", "r²SCAN+U single point (18 atoms, 864 k-points, spin-polarised): 54 s on 16 vCPUs (AMD EPYC).", "Together these used 49 vCPU-minutes."]}}